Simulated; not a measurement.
{"film": "amorphous In–Ga oxide (In:Ga = 1:5)", "defect": "an oxygen vacancy", "method": "Plane-wave PAW DFT in VASP 6.6.1, with the potentials In_d, Ga_d_GW, Zn, O and H, at 450 eV, in a periodic amorphous cell of about 72 metal atoms, made self-consistent at the one k-point (¼, ¼, ¼). Each run begins with a rough one in PBEsol, which in a charged cell gives a BRMIX warning, as it starts from neutral atoms. Every run is a single point at a structure that r²SCAN relaxed in our DFT code, in a cell that a learned potential had quenched. A defect's structure is a minimum from a search about one site. It needn't be the lowest there, nor its charge the stable one. The cell has one defect for about 100 O, and a uniform background cancels any charge. Its O are matched to the perfect film's by the least movement, which also names any vacant site, and a distance from the defect is from the nearest of that site and its H. r²SCAN and LAK are meta-GGAs, and HSE06 is a screened hybrid. A quadrupole coupling, as NMR sees it, is C_Q = eQV_zz/h, where V_zz is the largest principal value in size of the electric field gradient at the nucleus, with the atoms at rest and no spin. η is that tensor's asymmetry, from 0 to 1, and near 1 the sign of C_Q means little. Q is 2.85783 for ²H, −25.58 for ¹⁷O, 772 for ¹¹⁵In, 107 for ⁷¹Ga and 122 for ⁶⁷Zn, in mb (Pyykkö, Mol. Phys. 116, 1328, 2018), the last good to 8%. The cores are frozen, so their polarisation is left out. The atoms described are any H, any hydroxyl's O, the nearest metal to any H on metal and, where electrons are trapped, the nearby metal or pair of metals whose spheres gain most s electrons in r²SCAN. Beside an H, those must also match the metals that hold the electrons in our DFT code. If that leaves no O or no metal, the most changed one is added, which is that within 4 Å whose 1s level the defect moves most, up or down. In, Ga and Zn count as bonded to O within 2.65, 2.35 and 2.5 Å, and to H within 2.45, 2.2 and 2.25, and H to O within 1.3.", "film's_making": "The film is modelled by 8 cubic, periodic and stoichiometric cells of 180 atoms, with no surface and no hydrogen of their own. A learned potential cooled each from a melt, at 10 K/ps from 1,900 to 700 K, at no pressure. r²SCAN relaxed the cells to zero pressure, though a cube keeps a shear stress of about 1 GPa, and aged them: it put a vacancy (neutral, and +2) or a proton at each O, or a hydride beside each metal atom, relaxed, undid that and relaxed again, and kept any form that was over 0.04 eV lower with no O–O or metal–metal bond. A wider search can still find lower ones. A sputtered or ALD film isn't made so, and its structure may differ.", "known_errors": "Against PySCF's r²SCAN with all electrons in 11 small molecules, the gradients at In, Ga and Zn were on average 10 to 12% too small with the usual potentials, and 2 to 4% with semicore ones, which free the next s and p shells. With either they were about 4% too small at O, and 3% too large at H. In four cells of amorphous InGaZnO₄, semicore potentials raised In's by 10%, Ga's by 9% and Zn's by 4%. No value here is corrected for that. In five defects' cells with the usual potentials, a cutoff of 600 eV or four k-points moved an element's in r²SCAN by under 1% on average. No larger cell was tried, and no second code has repeated a film.", "lab_check": "Against seven measured couplings of Zn, Ga and O in crystalline oxides and hydroxides, r²SCAN's median miss was 20%, which misses our bar of 15%, LAK's 20% and HSE06's 18%. r²SCAN's were 20 to 26% too small at three Ga, 43% at the one Zn, and up to 17% too large at three O. With semicore potentials, which we tried afterwards, its median miss was 18%. We found none at In or H, or in a film.", "series": "Quadrupole couplings: oxygen vacancies in amorphous In–Ga oxide (In:Ga = 1:5)", "cell": {"name": "cell 1, site 151", "atoms_with_no_defect": "In12 Ga60 O108", "side_Å": 12.97, "film's_density_g/cm³": 5.5}, "charge": "0", "metals_about_the_vacant_site_in_the_perfect_film": "Ga3", "atoms_within_4_Å_of_the_defect_or_described_below,_by_their_numbers_in_this_cell,_xyz_in_Å": "the vacant site: 0.00 0.00 0.00; Ga 55: 0.74 1.28 -0.12; Ga 58: -1.16 -0.10 -1.16; O 168: 0.78 -1.94 0.78; Ga 71: -0.95 -1.53 1.35; O 176: -0.01 2.03 1.51; O 79: -1.91 -1.74 -0.21; O 76: -2.48 1.17 -0.29; O 154: -0.39 -1.48 -2.36; O 165: 2.51 1.31 -0.72; O 170: 0.02 2.77 -1.27; O 98: -1.89 -0.26 2.38; In 3: 1.23 -2.56 -1.19; O 118: -1.27 1.11 -2.80; Ga 46: -1.16 1.46 2.86; Ga 56: -1.80 2.80 -0.82; O 92: 2.23 -1.37 -2.53; Ga 57: 2.43 -2.54 1.49; Ga 51: 0.15 2.31 -3.08; Ga 49: 0.82 -0.76 -3.75", "nuclei": [{"nucleus": "¹⁷O of atom 168", "is": "the most changed O within 4 Å", "neighbours_(and_how_many_O_each_metal_has)": "Ga at 1.87 Å (4 O), Ga at 1.89 Å (4 O), In at 2.11 Å (5 O)", "from_the_defect_Å": 2.23, "in_the_perfect_film": "Ga at 1.86 Å (4 O), Ga at 1.92 Å (5 O), In at 2.05 Å (5 O)", "moved_from_there_Å": 0.47, "in_the_perfect_film_in_r²SCAN": {"C_Q_MHz": 5.57, "η": 0.28}, "C_Q_MHz": {"r²SCAN": 5.66, "LAK": 5.3, "HSE06": 5.9}, "η": {"r²SCAN": 0.71, "LAK": 0.73, "HSE06": 0.69}}, {"nucleus": "⁷¹Ga of atom 55", "is": "a metal with a share of the trapped electrons", "neighbours": "O at 1.87, 1.95 and 2.02 Å; nearest metal Ga at 2.56 Å", "from_the_defect_Å": 1.48, "in_the_perfect_film": "O at 1.84, 1.91, 1.92, 1.97 and 2.17 Å; nearest metal Ga at 2.97 Å", "moved_from_there_Å": 0.5, "s_electrons_gained_in_r²SCAN": 0.13, "in_the_perfect_film_in_r²SCAN": {"C_Q_MHz": -24.7, "η": 0.9}, "C_Q_MHz": {"r²SCAN": 21.6, "LAK": 22.7, "HSE06": 22.7}, "η": {"r²SCAN": 0.9, "LAK": 0.88, "HSE06": 0.89}}, {"nucleus": "⁷¹Ga of atom 58", "is": "a metal with a share of the trapped electrons", "neighbours": "O at 1.98, 2.04, 2.04 and 2.05 Å; nearest metal Ga at 2.56 Å", "from_the_defect_Å": 1.64, "in_the_perfect_film": "O at 1.90, 1.95, 1.98, 1.98 and 1.98 Å; nearest metal Ga at 2.79 Å", "moved_from_there_Å": 0.29, "s_electrons_gained_in_r²SCAN": 0.1, "in_the_perfect_film_in_r²SCAN": {"C_Q_MHz": 13.6, "η": 0.12}, "C_Q_MHz": {"r²SCAN": -9.5, "LAK": -9.6, "HSE06": -9.7}, "η": {"r²SCAN": 0.37, "LAK": 0.54, "HSE06": 0.44}}], "other_atoms_within_4_Å": {"columns": "the atom (and its neighbours), its distance from the defect in Å, C_Q in MHz in the perfect film in r²SCAN, the same here in r²SCAN, LAK and HSE06, and η here in r²SCAN", "rows": ["Ga 71 (4 O, was 5 O) 2.26 14.9 22.0 22.0 22.6 0.22", "O 176 (Ga3) 2.53 5.86 6.18 5.86 6.31 0.51", "O 79 (Ga3) 2.59 6.15 6.58 6.27 6.73 0.51", "O 76 (Ga3) 2.76 6.25 5.91 5.59 6.09 0.34", "O 154 (InGa3) 2.81 -0.82 -0.81 -0.76 -0.84 0.54", "O 165 (InGa2) 2.92 5.43 5.43 5.03 5.67 0.92", "O 170 (Ga3) 3.05 5.64 4.86 4.67 4.97 0.30", "O 98 (Ga3) 3.05 7.23 7.38 7.02 7.55 0.15", "In 3 (5 O) 3.08 -292 -192 -191 -201 0.76", "O 118 (Ga3) 3.27 4.93 4.58 4.37 4.71 0.29", "Ga 46 (4 O) 3.41 10.0 13.2 13.1 13.5 0.73", "Ga 56 (4 O) 3.43 13.1 10.5 10.5 10.9 0.75", "O 92 (In2Ga2) 3.64 1.95 -1.93 -1.75 -2.08 0.93", "Ga 57 (4 O) 3.81 -19.3 -21.8 -21.7 -23.0 0.41", "Ga 51 (4 O) 3.85 20.5 19.4 19.3 20.0 0.06", "Ga 49 (5 O) 3.92 -15.6 -15.4 -15.5 -15.9 0.74"]}, "run_times": ["r²SCAN ground state, with core levels and field gradients, in VASP, 2 runs (179 to 180 atoms): 478 to 590 s each on 16 vCPUs (AMD EPYC, Intel Xeon).", "LAK ground state, with core levels and field gradients, in VASP (179 atoms): 836 s on 16 vCPUs (AMD EPYC).", "HSE06 ground state, with core levels and field gradients, in VASP (179 atoms): 2,445 s on 16 vCPUs (AMD EPYC)."]}